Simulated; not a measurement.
{"formula": "Ca2AgAu3Zn4", "space_group": "P-4m2", "property": "optical response and colour of a metal", "method": {"name": "r²SCAN", "program": "dft", "known_error": "In our tests on 21 metals, its reflectance near 633 nm missed the measured one by 4 percentage points in the median, but by 19 to 28 in copper, TiN and AuAl₂, and in an earlier test by 38 in VN."}, "notes": ["The spectrum is that of independent particles, without local fields or spin–orbit coupling. The free electrons' damping isn't calculated, but taken as 0.1 eV. The transitions between bands are smeared by 0.1 eV, and their lifetimes, which would smooth peaks and dips, are left out.", "A reflectance is a flat surface's at normal incidence, and the colour is that of its mirror reflection in daylight. They and ε are means over polarisations. The film is free-standing and has that mean ε, and the sunlight is AM1.5G. The sphere is far smaller than the wavelength, and a value for a range is a mean over photon energy.", "r²SCAN puts the filled d bands of Au too high, so any transitions from them begin too low, in a true metal by some tenths of an eV.", "The lowest plasmon is taken as the first energy at which ε₁ rises through zero with an ε₂ under 2, or under 5 if that zero is sharp. The strongest peak of energy loss can lie far higher. Over 8 eV ε₁ often grazes zero, so the plasmon can be many eV wide, and another zero could have counted. Its energy hasn't been tested against measurement."], "values": {"unscreened_plasma_energy_of_free_electrons_eV": 5.29, "least_unscreened_plasma_energy_over_polarisations_eV": 4.25, "polarisation_of_plasmon_and_onset": "across c", "lowest_plasmon_eV": 8.31, "interband_onset_eV": null, "reflectance_percent": {"450 nm": 72, "550 nm": 74, "633 nm": 80, "650 nm": 80}, "permittivity_at_633_nm": {"ε1": -17, "ε2": 10}, "interband_ε2": {"0.5 eV": 113, "0.75 eV": 71, "1 eV": 42, "1.25 eV": 25, "1.5 eV": 20, "2 eV": 9.2, "3 eV": 3.9, "5 eV": 5.5}, "plasmonic_quality_−ε1/ε2_at_633_nm": 1.7, "colour_CIELAB": {"L*": 89, "a*": 1, "b*": 2, "C*": 2}, "sunlight_absorbed_by_an_opaque_piece_percent": 22, "daylight_through_a_10_nm_film_percent": 34, "width_of_hyperbolic_range_eV": 0.0, "absorption_of_a_small_sphere_in_water_um2_per_um3": {"400 to 700 nm": 23, "700 to 1350 nm": 3.0}, "mean_interband_ε2_from_800_to_2500_nm": 49}, "structure": {"cell": {"a": 4.179, "c": 11.372}, "sites": [["Ca", "2g", 0, 0.5, 0.2539], ["Ag", "1a", 0, 0, 0], ["Au", "1b", 0.5, 0.5, 0], ["Au", "2g", 0, 0.5, 0.6404], ["Zn", "1c", 0.5, 0.5, 0.5], ["Zn", "1d", 0, 0, 0.5], ["Zn", "2g", 0, 0.5, 0.8626]], "relaxed_in": "r²SCAN", "starting_structure": "a calculated one from the Alexandria database"}, "ground_state": {"method": "r²SCAN", "program": "dft", "energy_above_hull_meV_per_atom": 26, "magnetic_order": "none"}, "notes_on_the_results": {"notes": ["The free electrons' plasma energy is 5.29 eV (5.7 across c and 4.3 along c). The plasmon is given for light polarised across c, where the crystal conducts best. That polarisation's ε₁ first rises through zero at 4.54 eV, but with an ε₂ of 4.1 that is too damped to count as a plasmon. With such a loss a zero counts only if its width is under a fifth of its energy, and this one's width is more than that energy. The lowest zero that is sharp, or has little loss, is the plasmon at 8.31 eV. By axis, the lowest plasmons are: none under 8 eV (a zero at 4.54 eV is too damped) across c and 3.86 eV along c.", "Up to 8 eV, the mean ε₂ of the transitions between bands has a local peak of 5.6 at 5.1 eV. For light polarised across c, the ε₂ of the transitions between bands is already over 1 at 0.3 eV, the lowest energy that is looked at, so no onset is given. A clear window, in which it stays under 1 just above the plasmon, is looked for only where the plasmon lies under 5 eV.", "At 633 nm, depending on the polarisation, it reflects 77% across c and 85% along c, a contrast of 9 points by the unrounded values.", "Between 0.5 and 5 eV, a small sphere of it in water absorbs with its most prominent peak at 3.36 eV, where its cross-section for each volume is 122 μm² per μm³ and ε is −3.4 + 2.1i for the polarisation that absorbs most. The sphere's plasmon needs ε₁ near −3.5 and a small ε₂.", "From 3.86 eV to 4.54 eV, ε₁ is negative for one polarisation and positive for another, and that is the widest of several such stretches. But to count as hyperbolic it has to be larger in size than ε₂ in both, and no such range is 0.05 eV wide. Within that stretch it comes nearest at 3.98 eV, where ε is −0.93 + 3.4i across c and 0.85 + 3.1i along c."]}, "run_times": {"this_property": ["r²SCAN single point with independent-particle optics (10 atoms, 288 k-points, 146 bands, k·p interpolation between the k-points): 2.1 min on 4 vCPUs (AMD EPYC)."]}}